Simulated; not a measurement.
{"formula": "Mg5Ga4Sn", "space_group": "P4/mmm", "property": "electric field gradients and quadrupole couplings", "method": {"name": "r²SCAN", "program": "dft", "known_error": "In our tests on 74 crystals, 83 quadrupole couplings of various elements lay typically 10% from the measured ones, and within 25% four times in five, though small ones can be far off."}, "notes": ["The gradients are for atoms at rest. Vzz is the tensor's principal value of largest size. A coupling is the size of eQVzz/h, for the isotope's tabulated quadrupole moment Q (Stone, IAEA, INDC(NDS)-0833, 2021). A site's number counts its element's sites in the structure's order.", "Spin–orbit coupling is left out, which can move the gradients at and beside Sn. In our tests it moved some heavy elements' by next to nothing, and Bi's in Bi₂Se₃ by over half."], "caution": "Some of these results are doubtful; see the notes after them.", "values": {"sites": {"Mg1": {"Vzz_1e21_V_per_m2": 0.14, "asymmetry": 0.0, "isotope": "25Mg", "quadrupole_coupling_size_MHz": 0.655, "highest_NQR_line_MHz": 0.197}, "Mg2": {"Vzz_1e21_V_per_m2": 0.08, "asymmetry": 0.0, "isotope": "25Mg", "quadrupole_coupling_size_MHz": 0.404, "highest_NQR_line_MHz": 0.121}, "Mg3": {"Vzz_1e21_V_per_m2": 0.27, "asymmetry": 0.0, "isotope": "25Mg", "quadrupole_coupling_size_MHz": 1.3, "highest_NQR_line_MHz": 0.39}, "Ga1": {"Vzz_1e21_V_per_m2": -2.78, "asymmetry": 0.0, "Vzz_axis": "along c", "isotope": "69Ga", "quadrupole_coupling_size_MHz": 11.5, "highest_NQR_line_MHz": 5.76}, "Ga2": {"Vzz_1e21_V_per_m2": -3.51, "asymmetry": 0.0, "Vzz_axis": "along c", "isotope": "69Ga", "quadrupole_coupling_size_MHz": 14.5, "highest_NQR_line_MHz": 7.25}, "Sn": {"Vzz_1e21_V_per_m2": -7.46, "asymmetry": 0.0}}}, "structure": {"cell": {"a": 3.109, "c": 20.208}, "sites": [["Mg", "1a", 0, 0, 0], ["Mg", "2g", 0, 0, 0.1936], ["Mg", "2g", 0, 0, 0.3843], ["Ga", "2h", 0.5, 0.5, 0.0966], ["Ga", "2h", 0.5, 0.5, 0.2902], ["Sn", "1d", 0.5, 0.5, 0.5]], "relaxed_in": "r²SCAN", "starting_structure": "a calculated one from the Alexandria database"}, "ground_state": {"method": "r²SCAN", "program": "dft", "energy_above_hull_meV_per_atom": 84, "magnetic_order": "none"}, "notes_on_the_results": {"notes": ["At Ga1, a coarser mesh of k-points changes the gradient by 5%.", "By Löwdin's projections, Ga1's p orbital along the axis of Vzz holds 1.09 electrons, and the two across it 0.85 each on average; Ga2's p orbital along the axis of Vzz holds 1.15 electrons, and the two across it 0.86 each on average. These counts move charge from anions to cations, so they compare only between sites with like neighbours, and to about 0.03 electron. In our tests such counts followed large changes of a gradient, but not always those of about 10%.", "At Mg1, Mg2, Mg3 and Sn, a coarser mesh of k-points may change the gradient by up to a quarter, or by 0.04 × 10²¹ V/m² where it is small.", "The remaining notes are on the crystal's structure and ground state.", "The crystal's relaxation moved far from the starting structure."]}, "run_times": {"this_property": ["r²SCAN single point with electric field gradients (10 atoms, 2,028 k-points): 14 s on 16 vCPUs (AMD EPYC).", "r²SCAN single point with electric field gradients (10 atoms, 968 k-points): 31 s on 4 vCPUs (AMD EPYC).", "r²SCAN single point (10 atoms, 484 k-points): 25 s on 4 vCPUs (AMD EPYC).", "Together these used 7.5 vCPU-minutes."]}}